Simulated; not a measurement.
{"series": "Core levels of the products of the adsorption of B2H6 on bare silicides and aluminides", "what_changes": "the compound", "about": "These values are gathered from the members' own records, and the series may have further members that aren't given here. A pair of members is compared in the methods that have both. The methods disagree on it if two put it in opposite orders, each by more than any stated margin, and it's otherwise too close to tell if one is within that margin. Signs are counted likewise. A percentage is null where the mean size is within the margin. Agreement between methods doesn't show that they're right.", "quantities": [{"quantity": "B 1s binding energy from the Fermi level, in eV", "methods_and_checks": ["Plane-wave PAW DFT in VASP 6.6.1, as the difference of total energies with and without a core hole, corrected on a surface for the hole's periodic images. Each functional takes the same structure, which r²SCAN+rVV10 in our DFT code relaxed, mostly from a learned potential's proposal. Each element's binding energies are tied to one measured line, so the functionals' agreement on their size shows little, and it's their changes between members that test them. The runs have a frozen core, and on our test molecules r²SCAN's 2p shifts of Al, Si, P and S were on average 6 to 7% larger than all-electron PySCF's, by up to 0.6 eV, and some metals' were off by as large a share or more. A small shift whose initial- and final-state parts nearly cancel can be off by a larger one. A member with unlike atoms of an element gives the sort that its note names. Unless the quantity names an element, that atom can be of another element from one member to the next, as the one that binds comes first. Outside metals each face has its own zero, its vacuum level, so a change of binding energy between faces includes that of their potentials, and spectra wouldn't show it as it stands. Members can differ in their site and coverage, and their own records have the known errors."], "members": [{"member": "bare C54-TiSi₂(001)", "note": "1s of B in B2H6, bonded to 3 H, and to Si and Ti of the surface; its sort is unchecked against measurements", "r²SCAN": 188.79, "RPBE": 189.17, "PBEsol": 189.09}, {"member": "bare CoSi₂(111), ending in a Si–Co–Si trilayer", "note": "1s of B in B2H5, bonded to 3 H and B, and to Si and Co of the surface; its sort is unchecked against measurements", "r²SCAN": 189.65, "RPBE": 190.0, "PBEsol": 189.92}, {"member": "bare NiSi(010), in the setting Pnma, whose b is the shortest axis", "note": "1s of B in B2H5, bonded to 3 H and B, and to Si and Ni of the surface; its sort is unchecked against measurements", "r²SCAN": 189.8, "RPBE": 190.12, "PBEsol": 190.03}, {"member": "bare NiAl(110)", "note": "1s of B in B2H5, bonded to 3 H and B, and to 2 Ni and Al of the surface; its sort is unchecked against measurements", "r²SCAN": 189.12, "RPBE": 189.51, "PBEsol": 189.42}, {"member": "bare RuAl(110)", "note": "1s of B in B2H4, bonded to 2 H and B, and to 2 Ru of the surface; its sort is unchecked against measurements", "r²SCAN": 189.34, "RPBE": 189.68, "PBEsol": 189.63}], "agreement": {"margin": 0.1, "all methods": {"on_each_member's_sign": {"agree": 5, "disagree": 0}, "on_each_pair's_order": {"agree": 10, "disagree": 0}}, "RPBE against r²SCAN": {"on_each_member's_sign": {"agree": 5, "disagree": 0}, "on_each_pair's_order": {"agree": 10, "disagree": 0}, "mean_difference": 0.356, "mean_absolute_difference_as_percent_of_the_mean_size": 0.2, "mean_absolute_difference_in_changes_between_members_as_percent_of_their_mean_size": 7.1}, "PBEsol against r²SCAN": {"on_each_member's_sign": {"agree": 5, "disagree": 0}, "on_each_pair's_order": {"agree": 10, "disagree": 0}, "mean_difference": 0.278, "mean_absolute_difference_as_percent_of_the_mean_size": 0.1, "mean_absolute_difference_in_changes_between_members_as_percent_of_their_mean_size": 6.7}}}, {"quantity": "shift from free B2H6's B bonded to 4 H and B, in eV", "methods_and_checks": ["Plane-wave PAW DFT in VASP 6.6.1, as the difference of total energies with and without a core hole, corrected on a surface for the hole's periodic images. Each functional takes the same structure, which r²SCAN+rVV10 in our DFT code relaxed, mostly from a learned potential's proposal. Each element's binding energies are tied to one measured line, so the functionals' agreement on their size shows little, and it's their changes between members that test them. The runs have a frozen core, and on our test molecules r²SCAN's 2p shifts of Al, Si, P and S were on average 6 to 7% larger than all-electron PySCF's, by up to 0.6 eV, and some metals' were off by as large a share or more. A small shift whose initial- and final-state parts nearly cancel can be off by a larger one. A member with unlike atoms of an element gives the sort that its note names. Unless the quantity names an element, that atom can be of another element from one member to the next, as the one that binds comes first. Outside metals each face has its own zero, its vacuum level, so a change of binding energy between faces includes that of their potentials, and spectra wouldn't show it as it stands. Members can differ in their site and coverage, and their own records have the known errors."], "members": [{"member": "bare C54-TiSi₂(001)", "note": "1s of B in B2H6, bonded to 3 H, and to Si and Ti of the surface; counted from free B2H6's B bonded to 4 H and B; its sort is unchecked against measurements", "r²SCAN": -4.25, "RPBE": -4.27, "PBEsol": -4.08}, {"member": "bare CoSi₂(111), ending in a Si–Co–Si trilayer", "note": "1s of B in B2H5, bonded to 3 H and B, and to Si and Co of the surface; counted from free B2H6's B bonded to 4 H and B; its sort is unchecked against measurements", "r²SCAN": -1.86, "RPBE": -2.05, "PBEsol": -1.89}, {"member": "bare NiSi(010), in the setting Pnma, whose b is the shortest axis", "note": "1s of B in B2H5, bonded to 3 H and B, and to Si and Ni of the surface; counted from free B2H6's B bonded to 4 H and B; its sort is unchecked against measurements", "r²SCAN": -2.28, "RPBE": -2.44, "PBEsol": -2.24}, {"member": "bare NiAl(110)", "note": "1s of B in B2H5, bonded to 3 H and B, and to 2 Ni and Al of the surface; counted from free B2H6's B bonded to 4 H and B; its sort is unchecked against measurements", "r²SCAN": -2.85, "RPBE": -2.97, "PBEsol": -2.78}, {"member": "bare RuAl(110)", "note": "1s of B in B2H4, bonded to 2 H and B, and to 2 Ru of the surface; counted from free B2H6's B bonded to 4 H and B; its sort is unchecked against measurements", "r²SCAN": -2.71, "RPBE": -2.84, "PBEsol": -2.58}], "agreement": {"margin": 0.1, "all methods": {"on_each_member's_sign": {"agree": 5, "disagree": 0}, "on_each_pair's_order": {"agree": 10, "disagree": 0}}, "RPBE against r²SCAN": {"on_each_member's_sign": {"agree": 5, "disagree": 0}, "on_each_pair's_order": {"agree": 10, "disagree": 0}, "mean_difference": -0.124, "mean_absolute_difference_as_percent_of_the_mean_size": 4.4, "mean_absolute_difference_in_changes_between_members_as_percent_of_their_mean_size": 7.1}, "PBEsol against r²SCAN": {"on_each_member's_sign": {"agree": 5, "disagree": 0}, "on_each_pair's_order": {"agree": 10, "disagree": 0}, "mean_difference": 0.076, "mean_absolute_difference_as_percent_of_the_mean_size": 3.2, "mean_absolute_difference_in_changes_between_members_as_percent_of_their_mean_size": 9.2}}}, {"quantity": "shift from the substrate's own line, of a surface atom that the species has changed, in eV", "methods_and_checks": ["Plane-wave PAW DFT in VASP 6.6.1, as the difference of total energies with and without a core hole, corrected on a surface for the hole's periodic images. Each functional takes the same structure, which r²SCAN+rVV10 in our DFT code relaxed, mostly from a learned potential's proposal. Each element's binding energies are tied to one measured line, so the functionals' agreement on their size shows little, and it's their changes between members that test them. The runs have a frozen core, and on our test molecules r²SCAN's 2p shifts of Al, Si, P and S were on average 6 to 7% larger than all-electron PySCF's, by up to 0.6 eV, and some metals' were off by as large a share or more. A small shift whose initial- and final-state parts nearly cancel can be off by a larger one. A member with unlike atoms of an element gives the sort that its note names. Unless the quantity names an element, that atom can be of another element from one member to the next, as the one that binds comes first. Outside metals each face has its own zero, its vacuum level, so a change of binding energy between faces includes that of their potentials, and spectra wouldn't show it as it stands. Members can differ in their site and coverage, and their own records have the known errors."], "members": [{"member": "bare C54-TiSi₂(001)", "note": "2p3/2 of surface Ti bonded to 2 H and 8 Si, and to B of the species; its sort is unchecked against measurements", "r²SCAN": 0.78, "RPBE": 0.72, "PBEsol": 0.72}, {"member": "bare CoSi₂(111), ending in a Si–Co–Si trilayer", "note": "2p3/2 of surface Co bonded to H and 7 Si, and to B of the species; its sort is unchecked against measurements", "r²SCAN": 0.02, "RPBE": 0.02, "PBEsol": 0.04}, {"member": "bare NiSi(010), in the setting Pnma, whose b is the shortest axis", "note": "2p3/2 of surface Ni bonded to H and 4 Si, and to B of the species; its sort is unchecked against measurements", "r²SCAN": -0.66, "RPBE": -0.63, "PBEsol": -0.62}, {"member": "bare NiAl(110)", "note": "2p3/2 of surface Ni bonded to H, 6 Al and 4 Ni, and to 2 B of the species; its sort is unchecked against measurements", "r²SCAN": 0.41, "RPBE": 0.38, "PBEsol": 0.37}, {"member": "bare RuAl(110)", "note": "3d5/2 of surface Ru bonded to 2 H, 6 Al and 4 Ru, and to B of the species; its sort is unchecked against measurements", "r²SCAN": 0.81, "RPBE": 0.76, "PBEsol": 0.72}], "agreement": {"margin": 0.1, "all methods": {"on_each_member's_sign": {"agree": 4, "disagree": 0, "too_close_to_tell": 1}, "on_each_pair's_order": {"agree": 9, "disagree": 0, "too_close_to_tell": 1}}, "RPBE against r²SCAN": {"on_each_member's_sign": {"agree": 4, "disagree": 0, "too_close_to_tell": 1}, "on_each_pair's_order": {"agree": 9, "disagree": 0, "too_close_to_tell": 1}, "mean_difference": -0.022, "mean_absolute_difference_as_percent_of_the_mean_size": 6.3, "mean_absolute_difference_in_changes_between_members_as_percent_of_their_mean_size": 6.2}, "PBEsol against r²SCAN": {"on_each_member's_sign": {"agree": 4, "disagree": 0, "too_close_to_tell": 1}, "on_each_pair's_order": {"agree": 9, "disagree": 0, "too_close_to_tell": 1}, "mean_difference": -0.026, "mean_absolute_difference_as_percent_of_the_mean_size": 9.3, "mean_absolute_difference_in_changes_between_members_as_percent_of_their_mean_size": 9.2}}}]}